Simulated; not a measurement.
{"property": "hyperfine couplings of a paramagnetic defect, as ESR and ENDOR would see them", "host": "wurtzite AlN", "formula": "AlN", "defect": "O on a site of N next to a vacancy of Al", "symbol": "O_N–v_Al", "charge": 1, "spin_S": "3/2", "method": "Every coupling is calculated by DFT, and not measured, in the plane-wave PAW program VASP 6.6.1 (a patched build), with the tensors as in Szász, Hornos, Marsman and Gali (Phys. Rev. B 88, 075202). Each is under its method's name: the screened hybrid HSE06; DD-PBE0, an unscreened hybrid with a share of 1/ε∞ = 0.236 of exact exchange (with ε∞ from r²SCAN in our DFT code); the meta-GGA r²SCAN; or the GGA PBEsol. With less exact exchange a trapped carrier tends to spread further. The cell has 160 sites, on r²SCAN's lattice from our DFT code, with the Γ point alone, a cutoff of 400 eV and the PAW files Al_GW, N and O. The starting structure and the spin came from an earlier search over sites, shapes and spins, in r²SCAN and HSE06 in our DFT code. HSE06 relaxed it at that spin, aiming at forces under 0.05 eV/Å. Each method was then made self-consistent at that one structure and spin, from HSE06's orbitals. To show the one k-point's error, which is probably smaller in the hybrids, PBEsol was also run on a 2×2×2 Monkhorst–Pack mesh. The contact term includes VASP's perturbative term for the core's polarisation at N and O, which VASP finds with a GGA's potential in every method. It leaves out the frozen core's polarisation at Al. No zero-field splitting is given, since this method can't give one for spins on heavier atoms or on separate anions. The calculation is scalar-relativistic, with no spin–orbit coupling, and so has no g shift and no orbital term. It has no vibrations either. Nuclear spins, moments and abundances are from EasySpin's table, after Stone (IAEA INDC(NDS)-0658 and 0650).", "lab_check": "For nuclei other than transition-metal guests' own, the method passed its check against 73 measured couplings of 45 centres: HSE06's median error in a coupling's size was 7%, with 65 within 30%. DD-PBE0's was 7%, r²SCAN's 10% and PBEsol's 19%. HSE06's median error in 16 measured quadrupole couplings' sizes was 8%, and 58 of 71 centres had the point group of their source's model. Signs weren't checked, and many of the measured values were read from abstracts or from others' tables. Another 8 measured centres have no finished calculation.", "known_error": "In tests in HSE06 on a few centres, the largest coupling of the atom with the most spin changed by up to 7% in a cell twice as large (5 centres, in SiC, AlN, Si₃N₄ and HfO₂), by up to 3% with a higher cutoff and finer grids (9 centres), and by under 1% when relaxed further (10). In the first two of those tests, weaker couplings changed by up to 11% and 6%. All of those were at the Γ point. For five more centres in smaller cells of InGaZnO₄, In₂O₃ and ZnO, three of them at a mean-value point, the higher cutoff and finer grids changed none by over 4%. In narrower gaps the spin reaches further, and the errors are larger: for Se⁺ in Si, in PBEsol, 512 sites on a mesh changed the nearest Si's coupling by about 20%, and a weaker one by over a factor of two. Each PAW file was tested on a few small radicals or free ions, against all-electron X2C in PySCF in the same functional, with the coupling's operator by our own code. Each isotope below has VASP's error in a for the worst test with s-like spin, and for the worst with pure p or d spin, whose a comes from polarisation alone, where there was such a test. Those errors are percentages of the all-electron HSE06 value, and a positive one lies on the side away from zero. With p or d spin, much of r²SCAN's and PBEsol's difference from HSE06 in a is this error in the core's treatment, so b and the atoms' spins compare the functionals more fairly. The field gradients weren't tested in that way. Quadrupole couplings of B, Zn, Ga, Ge and In may be somewhat off. Searching 61 defects again, with three times the random moves, found a lower state at 7 of their 183 stable charges (4%).", "definitions": "Couplings are for H = S·A·I, with the state's whole spin S, and include the sign of the isotope's magnetic moment. The isotropic part a is the contact term. The axial part b is half of the dipolar principal value of largest size, so an axial tensor has a + 2b along its axis and a − b across it. At g = 2, 28.0 MHz splits a line by 1 mT. Vzz is the electric field gradient's principal value of largest size, and η is |Vxx − Vyy|/|Vzz|. In the methods other than HSE06, b and Vzz are from the principal values whose axes lie nearest to HSE06's. An atom's spin is the net spin, in electrons, of all the space that is nearer to it than to any other atom, so a vacancy's is shared among its neighbours. The parts by angular momentum are those within its PAW sphere, which misses much of a diffuse orbital and can take in some of a neighbour's. Places are in Å from the defect's middle. They and the axes are in the Cartesian frame of the primitive cell below. A small v is a vacancy.", "notes": ["The search's lowest state has opposed spins, whose couplings one determinant can't give, so the state with those spins parallel is given by our choice.", "Another state, with Sz = 1/2, was relaxed too, and in HSE06 lies 0.04 eV below this one, which is too close to tell which is the ground state. That one has opposed spins, and so is a mixture of spin states, whose own energies usually lie further apart.", "The quadrupole coupling of Al may be somewhat too small, through its PAW file."], "structure_in_HSE06": {"in_words": "One O lies on a 4-fold site of N, with 3 Al at 1.83 to 1.84 Å. A 4-fold site of Al is empty, 2.14 Å from the O.", "atoms_as_element_x_y_z_spin": ["O 0.00 1.02 -0.33 0.01", "Al 1.56 1.71 0.32 0.00", "Al -1.56 1.71 0.32 0.00", "Al 0.00 0.80 -2.16 0.00", "N 1.77 -2.04 -0.34 0.86", "N -1.77 -2.04 -0.34 0.86", "N 0.00 -1.02 2.50 0.84"]}, "spin_on_all_atoms_by_element": {"HSE06": {"Al": 0.03, "N": 2.96, "O": 0.01}, "DD-PBE0": {"Al": 0.03, "N": 2.95, "O": 0.01}, "r²SCAN": {"Al": 0.01, "N": 2.97, "O": 0.02}, "PBEsol": {"Al": 0.07, "N": 2.91, "O": 0.02}, "PBEsol on the mesh": {"Al": 0.07, "N": 2.91, "O": 0.02}}, "isotopes": {"¹⁷O": {"I": "5/2", "γ/2π_MHz/T": -5.774, "Q_barn": -0.0256, "natural_abundance_percent": 0.038, "tests_on_radicals": {"with s-like spin": {"all_electron_a_in_HSE06_MHz": -275, "VASP's_error_percent": {"HSE06": 3, "r²SCAN": 15, "PBEsol": 6}}, "with pure p spin": {"all_electron_a_in_HSE06_MHz": -58.8, "VASP's_error_percent": {"HSE06": 5, "r²SCAN": 69, "PBEsol": 19}}, "VASP's_error_in_b_in_HSE06_percent": 2}}, "¹⁴N": {"I": "1", "γ/2π_MHz/T": 3.078, "Q_barn": 0.02044, "natural_abundance_percent": 99.632, "tests_on_radicals": {"with s-like spin": {"all_electron_a_in_HSE06_MHz": 127, "VASP's_error_percent": {"HSE06": 2, "r²SCAN": 13, "PBEsol": 5}}, "with pure p spin": {"all_electron_a_in_HSE06_MHz": 26.2, "VASP's_error_percent": {"HSE06": 6, "r²SCAN": 67, "PBEsol": 22}}, "VASP's_error_in_b_in_HSE06_percent": 3}}, "²⁷Al": {"I": "5/2", "γ/2π_MHz/T": 11.103, "Q_barn": 0.1466, "natural_abundance_percent": 100.0, "tests_on_radicals": {"with s-like spin": {"all_electron_a_in_HSE06_MHz": 640, "VASP's_error_percent": {"HSE06": -1, "r²SCAN": -5, "PBEsol": 0}}, "with pure p spin": {"all_electron_a_in_HSE06_MHz": -118, "VASP's_error_percent": {"HSE06": 4, "r²SCAN": 11, "PBEsol": -4}}, "VASP's_error_in_b_in_HSE06_percent": 0}}}, "about_the_shells": "No symmetry was imposed on the runs. The approximate point group has those of the crystal's operations that keep the nearby atoms within 0.07 Å (0.2 Å in a flexible network, if its bonds match), and the main spins and their couplings within 15%, in HSE06 or on a mesh if one was run. Spins and tensors are averaged over it, since the supercell and its k-point often have less symmetry than the defect. Where they split like nuclei by more than that, the group found is too low. A shell is the nuclei of one element that lie about as far from the defect's middle and whose principal values match within about 5% of the largest, by symmetry or by chance. Its values are their mean, and its place, neighbours and axis are those of one of them. Only the defect's own atoms, those with the most spin and the most strongly coupled are given, and none that lies nearly as close to the defect's image in the next cell. The values are for one frozen structure, whose spin can be gathered on fewer atoms than ESR finds. A real centre that hops or tunnels between like distortions shows their average, and one on another of the host's sites may differ.", "approximate_point_group": "Cs", "shells": [{"nucleus": "¹⁷O", "count": 1, "role": "the defect's own", "place_Å": "0.00 1.02 -0.33", "from_the_nearest_atom_with_the_most_spin_Å": 3.49, "neighbours": "3 Al at 1.83 to 1.84 Å", "spin_on_each_atom": {"HSE06": 0.014, "DD-PBE0": 0.014, "r²SCAN": 0.017, "PBEsol": 0.021, "PBEsol on the mesh": 0.02}, "spin_in_its_sphere_in_HSE06": {"p": 0.01}, "isotropic_a_MHz": {"HSE06": -0.96, "DD-PBE0": -0.95, "r²SCAN": -1.28, "PBEsol": -0.67, "PBEsol on the mesh": -0.78}, "core's_part_of_a_in_HSE06_MHz": 0.54, "axial_b_MHz": {"HSE06": -0.71, "DD-PBE0": -0.71, "r²SCAN": -0.91, "PBEsol": -1.02, "PBEsol on the mesh": -0.95}, "principal_values_in_HSE06_MHz": [-2.37, -0.27, -0.23], "axis_of_b_in_HSE06": "0.00 0.93 -0.36", "quadrupole_coupling_eQVzz/h_MHz": {"HSE06": 2.93, "DD-PBE0": 2.91, "r²SCAN": 2.71, "PBEsol": 2.67, "PBEsol on the mesh": 2.72}, "η_in_HSE06": 0.0}, {"nucleus": "¹⁴N", "count": 3, "role": "the one with the most spin in HSE06", "place_Å": "-1.77 -2.04 -0.34", "neighbours": "3 Al at 1.88 to 1.90 Å", "spin_on_each_atom": {"HSE06": 0.855, "DD-PBE0": 0.853, "r²SCAN": 0.832, "PBEsol": 0.752, "PBEsol on the mesh": 0.754}, "spin_in_its_sphere_in_HSE06": {"s": 0.02, "p": 0.525}, "isotropic_a_MHz": {"HSE06": 8.62, "DD-PBE0": 8.46, "r²SCAN": 16.4, "PBEsol": 6.44, "PBEsol on the mesh": 6.53}, "core's_part_of_a_in_HSE06_MHz": -12.5, "axial_b_MHz": {"HSE06": 12.6, "DD-PBE0": 12.6, "r²SCAN": 12.5, "PBEsol": 11.0, "PBEsol on the mesh": 11.0}, "principal_values_in_HSE06_MHz": [33.9, -4.06, -3.98], "axis_of_b_in_HSE06": "0.82 0.47 0.32", "quadrupole_coupling_eQVzz/h_MHz": {"HSE06": 5.74, "DD-PBE0": 5.74, "r²SCAN": 5.59, "PBEsol": 4.96, "PBEsol on the mesh": 4.99}, "η_in_HSE06": 0.01}, {"nucleus": "²⁷Al", "count": 2, "place_Å": "1.61 -1.95 2.85", "from_the_nearest_atom_with_the_most_spin_Å": 1.89, "neighbours": "4 N at 1.87 to 1.89 Å", "spin_on_each_atom": {"HSE06": 0.0, "DD-PBE0": 0.0, "r²SCAN": -0.002, "PBEsol": 0.002, "PBEsol on the mesh": 0.002}, "spin_in_its_sphere_in_HSE06": {"s": -0.003, "p": -0.006, "d": 0.004}, "isotropic_a_MHz": {"HSE06": -9.8, "DD-PBE0": -9.75, "r²SCAN": -9.92, "PBEsol": -8.18, "PBEsol on the mesh": -8.2}, "axial_b_MHz": {"HSE06": 0.3, "DD-PBE0": 0.3, "r²SCAN": 0.22, "PBEsol": 0.26, "PBEsol on the mesh": 0.27}, "principal_values_in_HSE06_MHz": [-10.3, -9.93, -9.21], "axis_of_b_in_HSE06": "0.89 -0.45 0.10", "quadrupole_coupling_eQVzz/h_MHz": {"HSE06": 4.17, "DD-PBE0": 4.17, "r²SCAN": 3.97, "PBEsol": 4.02, "PBEsol on the mesh": 3.98}, "η_in_HSE06": 0.09}, {"nucleus": "²⁷Al", "count": 2, "place_Å": "3.15 -0.98 0.36", "from_the_nearest_atom_with_the_most_spin_Å": 1.88, "neighbours": "4 N at 1.87 to 1.88 Å", "spin_on_each_atom": {"HSE06": 0.001, "DD-PBE0": 0.002, "r²SCAN": -0.001, "PBEsol": 0.003, "PBEsol on the mesh": 0.003}, "spin_in_its_sphere_in_HSE06": {"s": -0.003, "p": -0.005, "d": 0.005}, "isotropic_a_MHz": {"HSE06": -9.66, "DD-PBE0": -9.61, "r²SCAN": -9.98, "PBEsol": -8.6, "PBEsol on the mesh": -8.16}, "axial_b_MHz": {"HSE06": 0.41, "DD-PBE0": 0.41, "r²SCAN": 0.33, "PBEsol": 0.37, "PBEsol on the mesh": 0.35}, "principal_values_in_HSE06_MHz": [-10.2, -9.93, -8.84], "axis_of_b_in_HSE06": "0.68 0.64 0.36", "quadrupole_coupling_eQVzz/h_MHz": {"HSE06": -2.8, "DD-PBE0": -2.8, "r²SCAN": -2.68, "PBEsol": -2.74, "PBEsol on the mesh": -2.74}, "η_in_HSE06": 0.93}, {"nucleus": "²⁷Al", "count": 1, "place_Å": "0.00 0.83 2.85", "from_the_nearest_atom_with_the_most_spin_Å": 1.89, "neighbours": "4 N at 1.87 to 1.89 Å", "spin_on_each_atom": {"HSE06": 0.0, "DD-PBE0": 0.0, "r²SCAN": -0.002, "PBEsol": 0.002, "PBEsol on the mesh": 0.002}, "spin_in_its_sphere_in_HSE06": {"s": -0.003, "p": -0.006, "d": 0.004}, "isotropic_a_MHz": {"HSE06": -9.69, "DD-PBE0": -9.63, "r²SCAN": -9.92, "PBEsol": -8.28, "PBEsol on the mesh": -8.17}, "axial_b_MHz": {"HSE06": 0.36, "DD-PBE0": 0.36, "r²SCAN": 0.28, "PBEsol": 0.32, "PBEsol on the mesh": 0.33}, "principal_values_in_HSE06_MHz": [-10.1, -9.98, -8.96], "axis_of_b_in_HSE06": "0.00 0.99 0.15", "quadrupole_coupling_eQVzz/h_MHz": {"HSE06": 4.04, "DD-PBE0": 4.04, "r²SCAN": 3.79, "PBEsol": 3.71, "PBEsol on the mesh": 3.72}, "η_in_HSE06": 0.09}, {"nucleus": "²⁷Al", "count": 2, "place_Å": "1.55 -3.77 0.36", "from_the_nearest_atom_with_the_most_spin_Å": 1.88, "neighbours": "4 N at 1.87 to 1.88 Å", "spin_on_each_atom": {"HSE06": 0.001, "DD-PBE0": 0.001, "r²SCAN": -0.001, "PBEsol": 0.003, "PBEsol on the mesh": 0.003}, "spin_in_its_sphere_in_HSE06": {"s": -0.003, "p": -0.005, "d": 0.005}, "isotropic_a_MHz": {"HSE06": -9.39, "DD-PBE0": -9.34, "r²SCAN": -9.7, "PBEsol": -8.2, "PBEsol on the mesh": -8.52}, "axial_b_MHz": {"HSE06": 0.38, "DD-PBE0": 0.38, "r²SCAN": 0.29, "PBEsol": 0.35, "PBEsol on the mesh": 0.35}, "principal_values_in_HSE06_MHz": [-9.82, -9.71, -8.64], "axis_of_b_in_HSE06": "0.23 0.89 -0.39", "quadrupole_coupling_eQVzz/h_MHz": {"HSE06": -3.06, "DD-PBE0": -3.06, "r²SCAN": -2.93, "PBEsol": -2.98, "PBEsol on the mesh": -2.9}, "η_in_HSE06": 0.88}, {"nucleus": "²⁷Al", "count": 2, "place_Å": "-1.56 -1.92 -2.22", "from_the_nearest_atom_with_the_most_spin_Å": 1.9, "neighbours": "4 N at 1.88 to 1.90 Å", "spin_on_each_atom": {"HSE06": 0.002, "DD-PBE0": 0.002, "r²SCAN": -0.001, "PBEsol": 0.003, "PBEsol on the mesh": 0.003}, "spin_in_its_sphere_in_HSE06": {"s": -0.003, "p": -0.005, "d": 0.004}, "isotropic_a_MHz": {"HSE06": -8.76, "DD-PBE0": -8.72, "r²SCAN": -9.24, "PBEsol": -7.94, "PBEsol on the mesh": -7.91}, "axial_b_MHz": {"HSE06": 0.44, "DD-PBE0": 0.44, "r²SCAN": 0.37, "PBEsol": 0.4, "PBEsol on the mesh": 0.4}, "principal_values_in_HSE06_MHz": [-9.33, -9.05, -7.89], "axis_of_b_in_HSE06": "-0.34 -0.22 0.92", "quadrupole_coupling_eQVzz/h_MHz": {"HSE06": 4.56, "DD-PBE0": 4.56, "r²SCAN": 4.23, "PBEsol": 3.93, "PBEsol on the mesh": 3.92}, "η_in_HSE06": 0.16}, {"nucleus": "¹⁴N", "count": 2, "place_Å": "1.56 -1.92 4.74", "from_the_nearest_atom_with_the_most_spin_Å": 2.87, "neighbours": "4 Al at 1.89 Å", "spin_on_each_atom": {"HSE06": 0.044, "DD-PBE0": 0.044, "r²SCAN": 0.05, "PBEsol": 0.062, "PBEsol on the mesh": 0.061}, "spin_in_its_sphere_in_HSE06": {"s": 0.002, "p": 0.032}, "isotropic_a_MHz": {"HSE06": 1.33, "DD-PBE0": 1.31, "r²SCAN": 1.66, "PBEsol": 0.96, "PBEsol on the mesh": 0.88}, "core's_part_of_a_in_HSE06_MHz": -0.79, "axial_b_MHz": {"HSE06": 0.86, "DD-PBE0": 0.87, "r²SCAN": 0.97, "PBEsol": 1.11, "PBEsol on the mesh": 1.1}, "principal_values_in_HSE06_MHz": [3.05, 0.48, 0.45], "axis_of_b_in_HSE06": "0.52 -0.30 0.80", "quadrupole_coupling_eQVzz/h_MHz": {"HSE06": 0.16, "DD-PBE0": 0.16, "r²SCAN": 0.2, "PBEsol": 0.31, "PBEsol on the mesh": 0.28}, "η_in_HSE06": 0.5}], "agreement_between_methods": {"about": "Each is against HSE06. The overlap is 1 − Σ|s − s′|/Σ(|s| + |s′|) over all atoms, and is 1 where their spins are the same. The counts and the mean are over the shells above that have a principal value of 5 MHz or more in HSE06, and the mean is of the changes' sizes, in the principal value whose axis lies nearest to that of HSE06's largest. DD-PBE0 has nearly HSE06's share of exact exchange in this host, so their agreement is little test.", "DD-PBE0": {"overlap_of_the_atoms'_spins": 1.0, "shells_with_the_same_sign_of_a": "6 of 6", "same_strongest_shell": true, "mean_change_in_the_largest_principal_value_percent": 1}, "r²SCAN": {"overlap_of_the_atoms'_spins": 0.97, "shells_with_the_same_sign_of_a": "6 of 6", "same_strongest_shell": true, "mean_change_in_the_largest_principal_value_percent": 5}, "PBEsol": {"overlap_of_the_atoms'_spins": 0.9, "shells_with_the_same_sign_of_a": "6 of 6", "same_strongest_shell": true, "mean_change_in_the_largest_principal_value_percent": 13}}, "host_crystal": {"space_group": "P6_3mc", "primitive_cell_Å": ["3.1071 0.0000 0.0000", "-1.5536 2.6908 0.0000", "0.0000 0.0000 4.9789"], "supercell_matrix": [[-4, 0, 0], [1, -2, 2], [2, 5, 0]], "nearest_image_Å": 12.4}, "run_times": ["a rough start in PBEsol or PBEsol+U, an HSE06 relaxation, and the couplings in HSE06 and then in the three other methods, and in PBEsol on a mesh, in VASP (159 atoms): 1,684 s on 16 vCPUs (AMD EPYC).", "a rough start in PBEsol or PBEsol+U and an HSE06 relaxation of the other state, in VASP (159 atoms): 688 s on 16 vCPUs (Intel Xeon)."]}